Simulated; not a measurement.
{"formula": "TaCrAlC", "space_group": "P6_3mc", "property": "altermagnetism and spin splitting", "method": {"name": "r²SCAN", "program": "dft", "known_error": "Its classing of a given order agreed with a second analysis for all 137 antiferromagnets in our tests, so it is as sure as the calculated order and structure."}, "notes": ["The values leave out spin–orbit coupling.", "The remaining notes are on the crystal's structure and ground state.", "r²SCAN puts the magnetic metals Cr, Fe and Co too low in energy beside many of their compounds, so one that has been made can seem unstable, most of all where that element is among its competing phases.", "A non-collinear magnetic order, of which none was calculated, may be lower.", "r²SCAN can give a metal moments that are too large, or that the real one lacks, and can choose the wrong order."], "caution": "The crystal's structure or ground state is in some doubt; see the notes after the results.", "structure": {"cell": {"a": 3.005, "c": 13.459}, "sites": [["Ta", "2b", "1/3", "2/3", 0], ["Cr", "2b", "1/3", "2/3", 0.3274], ["Al", "2b", "1/3", "2/3", 0.6683], ["C", "2a", 0, 0, 0.4017]], "relaxed_in": "r²SCAN", "starting_structure": "a calculated one from the Open Quantum Materials Database"}, "values": {"is_altermagnet": false, "largest_spin_moment_within_a_sphere_μB": 1.8, "best_other_order_less_best_altermagnet_meV_per_magnetic_atom": -14}, "ground_state": {"method": "r²SCAN", "program": "dft", "energy_above_hull_meV_per_atom": 150, "magnetic_order": "antiferromagnetic"}, "notes_on_the_results": {"notes": ["In the calculated order, spins are opposed in 1/3 of the Cr–Cr pairs at 3.00 Å. The real crystal's pattern can be another.", "It isn't an altermagnet, since a translation takes one spin's atoms to the other's, which makes the two spins' bands the same at every k-point. Of the orders that were searched, the best altermagnet lies 14 meV per Cr higher. That compares the best order of each sort on the structure and k-points of the search's rougher runs, and so leaves out what each gains by relaxing.", "The remaining notes are on the crystal's structure and ground state.", "In its magnetic order, a distortion shifts atoms by up to 0.03 Å, which is averaged out in the structure that is given."]}}